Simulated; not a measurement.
{"formula": "CaMnTeO6", "space_group": "P312", "property": "electric field gradients and quadrupole couplings", "method": {"name": "r²SCAN+U (U = 1.7 eV on Mn)", "program": "dft", "known_error": "In our tests on 74 crystals, none a known magnet or with a U, 83 quadrupole couplings lay typically 10% from the measured ones, but small ones can be far off, and in four salts with nearly degenerate d orbitals Fe's Mössbauer splittings were mostly 1.6 to 3 times too large."}, "notes": ["The gradients are for atoms at rest. Vzz is the tensor's principal value of largest size. A coupling is the size of eQVzz/h, for the isotope's tabulated quadrupole moment Q (Stone, IAEA, INDC(NDS)-0833, 2021).", "Spin–orbit coupling is left out, which can move the gradients at and beside Te. In our tests it moved some heavy elements' by next to nothing, and Bi's in Bi₂Se₃ by over half.", "The gradients are those of the magnetic state, whose order, uneven filling of the orbitals or slight distortion can give a site a gradient or an asymmetry that the structure's symmetry forbids. Where it makes a site's atoms differ, the largest is given. An NQR line leaves out the hyperfine field of that order, which would split it.", "The remaining notes are on the crystal's structure and ground state.", "In our tests on oxides, the gap in r²SCAN with a U missed measured ones by 0.5 eV on average, and was about as often too wide as too narrow.", "r²SCAN+U can choose the wrong magnetic order, or give one to a crystal that really has none."], "caution": "Some of these results are doubtful; see the notes after them.", "values": {"sites": {"Ca": {"Vzz_1e21_V_per_m2": -1.65, "asymmetry": 0.0, "isotope": "43Ca", "quadrupole_coupling_size_MHz": 1.63, "highest_NQR_line_MHz": 0.349}, "Mn": {"Vzz_1e21_V_per_m2": 0.79, "asymmetry": 0.0, "Vzz_axis": "along c", "isotope": "55Mn", "quadrupole_coupling_size_MHz": 6.29, "highest_NQR_line_MHz": 1.89}, "Te": {"Vzz_1e21_V_per_m2": 3.77, "asymmetry": 0.02}, "O": {"Vzz_1e21_V_per_m2": -9.48, "asymmetry": 0.91, "isotope": "17O", "quadrupole_coupling_size_MHz": 5.87, "highest_NQR_line_MHz": 1.58}}}, "structure": {"cell": {"a": 5.051, "c": 5.057}, "sites": [["Ca", "1a", 0, 0, 0], ["Mn", "1d", "1/3", "2/3", 0.5], ["Te", "1f", "2/3", "1/3", 0.5], ["O", "6l", 0.0031, 0.3732, 0.7099]], "relaxed_in": "r²SCAN+U (U = 1.7 eV on Mn)", "starting_structure": "a calculated one, made by putting other elements into a structure from the Materials Project or the Crystallography Open Database and relaxing it with the learned potential PET-OMat"}, "ground_state": {"method": "r²SCAN+U", "program": "dft", "energy_above_hull_meV_per_atom": 0, "magnetic_order": "antiferromagnetic"}, "notes_on_the_results": {"notes": ["Among the atoms of Mn, Vzz lies along 2 different directions.", "By Löwdin's projections, Mn's d orbitals hold 4.95 electrons, and dxy + dx²−y² − (dxz + dyz)/2 − dz² is +0.02, with z along the axis of Vzz. These counts move charge from anions to cations, so they compare only between sites with like neighbours, and to about 0.03 electron. A positive imbalance makes Vzz more positive, but uneven p orbitals, which aren't counted, often outweigh it.", "Where the asymmetry is near 1, Vzz's sign and axis say little."]}, "run_times": {"this_property": ["r²SCAN+U single point with electric field gradients (36 atoms, 128 k-points, spin-polarised): 2.0 min on 16 vCPUs (AMD EPYC).", "r²SCAN+U single point (36 atoms, 128 k-points, spin-polarised): 2.2 min on 16 vCPUs (AMD EPYC).", "Together these used 68 vCPU-minutes."]}}